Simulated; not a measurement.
{"formula": "LaPd2SnBi", "space_group": "P4/nmm", "property": "plasma frequency and Fermi velocity", "method": {"name": "r²SCAN", "program": "The DFT code and BoltzTraP2 26.3.1", "known_error": "In our tests on 28 metals, its plasma frequencies missed the measured ones by 13% in the median and were mostly too high, most of all in the magnets Fe and FeSn, at 1.7 and 2.6 times the measured."}, "notes": ["BoltzTraP2 interpolated the bands from 228 irreducible k-points. The sums over the Fermi surface are at 300 K, without spin–orbit coupling. The plasma frequency is Drude's, unscreened. All electrons are taken to have one mean free path λ, which isn't calculated. Correlations that make electrons heavier are left out."], "structure": {"origin_choice": 2, "cell": {"a": 4.659, "c": 10.877}, "sites": [["La", "2c", 0.25, 0.25, 0.2448], ["Pd", "2a", 0.75, 0.25, 0], ["Pd", "2c", 0.25, 0.25, 0.6195], ["Sn", "2b", 0.75, 0.25, 0.5], ["Bi", "2c", 0.25, 0.25, 0.8659]], "relaxed_in": "r²SCAN", "starting_structure": "a calculated one from the Open Quantum Materials Database"}, "values": {"plasma_frequency_eV": 4.56, "rms_fermi_velocity_1e5_m_per_s": 6.95, "resistivity_times_mean_free_path_1e-16_ohm_m2": 16.9, "lowest_plasma_frequency_eV": 3.88, "highest_plasma_frequency_eV": 4.87, "resistivity_times_mean_free_path_along_best_axis_1e-16_ohm_m2": 14.5, "resistivity_times_mean_free_path_along_worst_axis_1e-16_ohm_m2": 25.3}, "ground_state": {"method": "r²SCAN", "program": "dft", "energy_above_hull_meV_per_atom": 61, "magnetic_order": "none"}, "notes_on_the_results": {"notes": ["The plasma frequency is 4.87 eV in the ab plane and 3.88 along c, with a root mean square of 4.56. On their own k-mesh, these sums have 0.39 states per eV and atom at the Fermi level.", "The resistivity times λ is 14.5 × 10⁻¹⁶ Ω m² in the ab plane and 25.3 along c, with a harmonic mean of 16.9."]}, "run_times": {"this_property": ["r²SCAN single point with band energies (10 atoms, 196 k-points, bands at 40 k-points): 18 s on 4 vCPUs (Intel Xeon).", "r²SCAN single point with band energies, 4 runs (10 atoms, 196 k-points): from 10 s (bands at 98 k-points) to 26 s (bands at 320 k-points) on 16 vCPUs (AMD EPYC), summing to 70 s.", "BoltzTraP2, band interpolation and Boltzmann transport, 3 runs (10 atoms, 5 bands): from 4 s (40 irreducible k-points) to 6 s (228 irreducible k-points) on 4 vCPUs (AMD EPYC), summing to 14 s.", "Together these used 21 vCPU-minutes."]}}